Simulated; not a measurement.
{"formula": "TiMnIrGa", "space_group": "I-4m2", "property": "magnetic ground state among collinear orders", "method": {"name": "r²SCAN", "program": "dft", "known_error": "On insulators without a U in our tests, it told rightly whether a magnet has a net moment or is an antiferromagnet in 124 of 135, missed measured ordered moments by 0.4 μB on average, and gave an order to 9 of 22 that really have none. Its competing phases and elements may have used any of our builds. Put on one zero, their energies agreed within 0.13 meV per atom in nine of ten, but about one magnetic run in fifty ended in another state."}, "notes": ["The moments are spins alone, and a site's is that within a sphere whose radius is about 0.4 of its atom's shortest bond.", "The values with spin–orbit coupling rest on a further run, with no atom moved and the spins started along c. All the others leave it out."], "caution": "Some of these results are doubtful; see the notes after them.", "values": {"magnetic_order": "antiferromagnetic", "kind_of_order_is_decided_in_this_method": true, "net_moment_μB_per_formula_unit": 0.0, "site_moments_μB": {"Mn": [3.7, -3.7]}, "with_spin_orbit": {"sizes_of_spin_moments_μB": {"Mn": 3.7}}, "without_it_on_the_same_k_points": {"sizes_of_spin_moments_μB": {"Mn": 3.7}}, "list_of_orders": [{"order": "the ground state's order (spins opposed in 2/3 of the Mn–Mn pairs at 4.34 Å and 1/3 at 6.14 Å)", "energy_meV_per_magnetic_atom": -185}, {"order": "spins opposed in 2/3 of the Mn–Mn pairs at 4.34 Å and none at 6.14 Å", "energy_meV_per_magnetic_atom": -182}, {"order": "spins opposed in half of the Mn–Mn pairs at 4.34 Å and all at 6.14 Å", "energy_meV_per_magnetic_atom": -122}, {"order": "parallel spins", "energy_meV_per_magnetic_atom": 0}]}, "structure": {"cell": {"a": 4.442, "c": 5.847}, "sites": [["Ti", "2a", 0, 0, 0], ["Mn", "2c", 0, 0.5, 0.25], ["Ir", "2d", 0, 0.5, 0.75], ["Ga", "2b", 0, 0, 0.5]], "relaxed_in": "r²SCAN", "starting_structure": "a calculated one from the Open Quantum Materials Database"}, "ground_state": {"method": "r²SCAN", "program": "dft", "energy_above_hull_meV_per_atom": 28}, "notes_on_the_results": {"notes": ["By their coarse meshes of k-points, the list's energies can be several meV off.", "The crystal's relaxation began in space group F-43m with 4 atoms in the primitive cell, and didn't keep that symmetry.", "Spins are opposed in half of the Mn–Mn pairs at 4.29 Å and in all at 4.44 Å. The spins form (111) layers 1.4 Å apart, two up and two down. In the usual cubic axes of the undistorted crystal, they are (210) layers.", "This is the lowest state found from five collinear starts. The list's distances and energies, per Mn, are from rougher runs with fewer k-points, on the structure relaxed from parallel spins. With the two compared states relaxed and with the full k-points, this state lies 217 meV per Mn below parallel spins.", "Calculated moments can open a gap as narrow as this crystal's in one that is really a metal, as r²SCAN's do in TaSe₂, though a real gap may also be wider."]}}